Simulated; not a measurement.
{"formula": "SrMnIrO6", "space_group": "P312", "property": "piezoelectric response", "method": {"name": "r²SCAN+U (U = 1.7 eV on Mn), from the Berry phases and stresses of strained cells, the Born charges and the vibrations at Γ, at 0 K, with those charges from Berry phases, and with the electronic permittivity in HSE06, in its magnetic order", "program": "dft", "known_error": "In our tests of r²SCAN on three crystals like wurtzite, d₃₃ was 2 to 20% from the measured one, and a soft crystal's coefficients, or those whose electrons' and atoms' parts largely cancel, can be much further off; none of those tests was on a magnet."}, "notes": ["Perturbation theory here doesn't take r²SCAN with spin, so the electronic permittivity, on which k² and g rest in part, is HSE06's. In our tests HSE06's electronic permittivity was 5% below the measured one in MnO, and 7 to 25% below PBEsol+U's in four oxides.", "The coefficients are the independent ones of one domain, in Voigt's notation, with x along a and y in the plane of a and b. e is for a held strain, and d for a free crystal. Both change sign in the inverted crystal.", "The values leave out spin–orbit coupling.", "The remaining notes are on the crystal's structure and ground state.", "The magnetic orders were compared without spin–orbit coupling, which is strong on Ir, and can change which is lowest.", "r²SCAN+U can choose the wrong magnetic order, or give one to a crystal that really has none."], "caution": "Some of these results are doubtful; see the notes after them.", "values": {"largest_longitudinal_e_C_per_m2": 0.09, "largest_longitudinal_d_pC_per_N": 0.1, "largest_shear_d_pC_per_N": 4.3, "size_of_hydrostatic_d_pC_per_N": 0.0, "largest_longitudinal_g_mV_m_per_N": 0.8, "largest_thickness_coupling_k2_percent": 0.0, "largest_shear_thickness_coupling_k2_percent": 0.2, "largest_clamped_film_e31f_C_per_m2": 0.27, "largest_harvesting_figure_GPa": 0.46, "e_C_per_m2": {"e14": -0.19, "e22": 0.09}, "d_pC_per_N": {"d14": -4.3, "d22": 0.1}, "elastic_constants_GPa": {"C11": 223, "C12": 107, "C13": 66.8, "C33": 118, "C44": 43.3, "C15": -16.5}}, "structure": {"cell": {"a": 5.08, "c": 5.366}, "sites": [["Sr", "1a", 0, 0, 0], ["Mn", "1d", "1/3", "2/3", 0.5], ["Ir", "1f", "2/3", "1/3", 0.5], ["O", "6l", 0.0045, 0.379, 0.6961]], "relaxed_in": "r²SCAN+U (U = 1.7 eV on Mn)", "starting_structure": "a calculated one from the Alexandria database"}, "ground_state": {"method": "r²SCAN+U", "program": "dft", "energy_above_hull_meV_per_atom": 0, "magnetic_order": "antiferromagnetic"}, "notes_on_the_results": {"notes": ["The longitudinal e is largest in size along the lattice's [1 −1 0], at +0.09 C/m². Of that, +0.24 comes from the electrons with the atoms held, and −0.15 from the atoms' shifts, to which the vibration at 469 cm⁻¹ (80% O and 17% Mn, by kinetic energy) gives −0.28.", "A plate's most nearly longitudinal thickness vibration has a coupling k² of under 0.1%, however the plate is cut. A shear thickness vibration's k² is up to 0.2%, with the normal along (x, y, z) = (0.76, 0.00, 0.65). Its motion is along (x, y, z) = (0.00, 1.00, 0.00), with an e of 0.15 C/m² in size and a stiffness at zero field of 68.1 GPa. The static permittivity along that normal is 14.2.", "In a film that its substrate holds in the plane, the transverse coefficient e₃₁,f, which is the charge on its faces for a stretch in the plane, is up to 0.27 C/m² in size, with the film's normal along the lattice's [1 −1 0]. With that normal, e₃₁,f is −0.27 C/m² for a stretch along (x, y, z) = (0.40, 0.69, 0.61), against +0.12 for one across that. Of the −0.27, −0.11 comes from the electrons with the atoms held, and −0.16 from the atoms' shifts, to which the vibration at 349 cm⁻¹ (59% Mn, 30% O and 11% Ir, by kinetic energy) gives −0.22. The harvesting figure e₃₁,f²/ε is up to 0.46 GPa, with the normal along the lattice's [1 −1 0], where the film's relative permittivity is 17.9.", "In size, the largest longitudinal d is 0.1 pC/N, along the lattice's [1 −1 0]. The largest voltage coefficient g of a plate with electrodes on its faces, which is d over the free crystal's permittivity, both along its normal, is 0.8 mV m/N, along the lattice's [1 −1 0]. The largest shear coefficient of any cut is 4.3 pC/N in size, with the field along a, and the shear in the plane normal to the field. The crystal isn't polar, so an equal pressure on all sides gives no polarisation.", "The electrons' and the atoms' parts largely cancel, so e and the figures that follow from it are rough.", "For comparison, the crystal was relaxed again and calculated wholly in PBEsol, with a U of 2.5 eV on Ir and 3.9 eV on Mn. Its volume there is 0.8% smaller. Its gap on the k-mesh is then 0.50 eV. That gives a largest longitudinal e of 0.09 C/m² and d of 0.3 pC/N. That relaxation, and any run in PBEsol with phonons or Berry phases, count in this record's times, but not in its values.", "The remaining notes are on the crystal's structure and ground state.", "The crystal has moments on Ir, which has no U, and in our tests on such compounds the gap in r²SCAN+U was typically a third of HSE06's."]}, "run_times": {"this_property": ["r²SCAN+U finite-difference Γ-point phonons with their ground state (18 atoms, 108 k-points, spin-polarised): 4.7 min on 16 vCPUs (Intel Xeon).", "r²SCAN+U single point with Berry-phase polarisation, 15 runs (18 atoms, spin-polarised): from 6 s to 2.4 min (both of those: 256 k-points) on 16 vCPUs, summing to 13 min.", "HSE06 single point (18 atoms, 48 k-points, spin-polarised): 51 s on 16 vCPUs (Intel Xeon).", "HSE06 DFPT permittivity and Born charges with their ground state (18 atoms, 48 k-points, further k-points of its own for the field's response, spin-polarised): 4.4 min on 32 vCPUs (Intel Xeon).", "PBEsol+U single point, 7 runs (18 atoms, spin-polarised): from 11 s (48 k-points) to 28 s (256 k-points) on 4 vCPUs (AMD EPYC), summing to 2.3 min.", "PBEsol+U search for the lowest filling of the orbitals (18 atoms, 12 k-points, spin-polarised, light settings): 6 s on 4 vCPUs (AMD EPYC).", "PBEsol+U relaxation (18 atoms, 108 k-points, spin-polarised, 5 steps): 13 s on 16 vCPUs (AMD EPYC).", "PBEsol+U single point with band energies, 3 runs (18 atoms, 256 k-points, spin-polarised): from 12 s (bands at 16 k-points) to 23 s (bands at 87 k-points) on 16 vCPUs (AMD EPYC), summing to 48 s.", "PBEsol+U DFPT Γ-point phonons, permittivity and Born charges with their ground state (18 atoms, 256 k-points, further k-points of its own for the field's response, spin-polarised): 3.6 min on 16 vCPUs (Intel Xeon).", "PBEsol+U single point with Berry-phase polarisation, 5 runs (18 atoms, 405 k-points, spin-polarised): 11 to 34 s each on 16 vCPUs, summing to 1.8 min.", "Together these used 9.3 vCPU-hours."]}}